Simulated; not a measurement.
{"formula": "ZrTiO4", "space_group": "P2_12_12", "property": "piezoelectric response", "method": {"name": "r²SCAN, from the Berry phases and stresses of strained cells, the Born charges and the vibrations at Γ, at 0 K", "program": "dft", "known_error": "In our tests of r²SCAN on three crystals like wurtzite, d₃₃ was 2 to 20% from the measured one, and a soft crystal's coefficients, or those whose electrons' and atoms' parts largely cancel, can be much further off."}, "notes": ["The coefficients are the independent ones of one domain, in Voigt's notation, with x along a and y in the plane of a and b. e is for a held strain, and d for a free crystal. Both change sign in the inverted crystal.", "The remaining notes are on the crystal's structure and ground state.", "In a wide-gap oxide of Ti, V, Nb, Ta, Mo or W, the gap in r²SCAN is typically 0 to 15% below the measured edge of absorption, by our tests."], "caution": "Some of these results are doubtful; see the notes after them.", "values": {"largest_longitudinal_e_C_per_m2": 0.01, "largest_longitudinal_d_pC_per_N": 0.6, "largest_shear_d_pC_per_N": 6.1, "size_of_hydrostatic_d_pC_per_N": 0.0, "largest_longitudinal_g_mV_m_per_N": 1.0, "largest_thickness_coupling_k2_percent": 0.0, "largest_shear_thickness_coupling_k2_percent": 0.2, "largest_clamped_film_e31f_C_per_m2": 0.65, "largest_harvesting_figure_GPa": 1.8, "e_C_per_m2": {"e14": 0.46, "e25": 0.22, "e36": -0.65}, "d_pC_per_N": {"d14": 6.1, "d25": 2.6, "d36": -5.7}, "elastic_constants_GPa": {"C11": 310, "C12": 178, "C13": 181, "C22": 338, "C23": 124, "C33": 286, "C44": 75.1, "C55": 83.4, "C66": 114}}, "structure": {"cell": {"a": 4.738, "b": 5.096, "c": 5.648}, "sites": [["Zr", "2a", 0, 0, 0.0769], ["Ti", "2b", 0, 0.5, 0.4305], ["O", "4c", 0.2169, 0.6607, 0.1493], ["O", "4c", 0.2381, 0.1772, 0.375]], "relaxed_in": "r²SCAN", "starting_structure": "a calculated one from the Materials Project"}, "ground_state": {"method": "r²SCAN", "program": "dft", "energy_above_hull_meV_per_atom": 56, "magnetic_order": "none"}, "notes_on_the_results": {"notes": ["The longitudinal e is largest in size along (x, y, z) = (0.58, 0.58, 0.58), at +0.01 C/m². Of that, −0.05 comes from the electrons with the atoms held, and +0.06 from the atoms' shifts, to which the vibration at 103 cm⁻¹ (74% Ti and 22% Zr, by kinetic energy) gives +0.85.", "A plate's most nearly longitudinal thickness vibration has a coupling k² of under 0.1%, however the plate is cut. A shear thickness vibration's k² is up to 0.2%, with the normal along (x, y, z) = (0.71, 0.71, 0.00). Its motion is along (x, y, z) = (0.00, 0.00, 1.00), with an e of 0.34 C/m² in size and a stiffness at zero field of 79.2 GPa. The static permittivity along that normal is 96.2.", "In a film that its substrate holds in the plane, the transverse coefficient e₃₁,f, which is the charge on its faces for a stretch in the plane, is up to 0.65 C/m² in size, with the film's normal along c. With that normal, e₃₁,f is −0.65 C/m² for a stretch along (x, y, z) = (0.71, 0.71, 0.00), against +0.65 for one across that. Of the −0.65, +0.03 comes from the electrons with the atoms held, and −0.68 from the atoms' shifts, to which the vibration at 266 cm⁻¹ (60% O and 39% Zr, by kinetic energy) gives −0.93. The harvesting figure e₃₁,f²/ε is up to 1.8 GPa, with the normal along c, where the film's relative permittivity is 26.3.", "In size, the largest longitudinal d is 0.6 pC/N, along (x, y, z) = (0.58, 0.58, 0.58). The largest voltage coefficient g of a plate with electrodes on its faces, which is d over the free crystal's permittivity, both along its normal, is 1.0 mV m/N, along (x, y, z) = (0.49, 0.49, 0.73). The largest shear coefficient of any cut is 6.1 pC/N in size, with the field along a, and the shear in the plane normal to the field. The crystal isn't polar, so an equal pressure on all sides gives no polarisation.", "The electrons' and the atoms' parts largely cancel, so e and the figures that follow from it are rough.", "The remaining notes are on the crystal's structure and ground state.", "Another structure of this formula, one from Alexandria in space group P2/c, lies 52 meV per atom below the crystal."]}, "run_times": {"this_property": ["r²SCAN DFPT Γ-point phonons, permittivity and Born charges with their ground state (12 atoms, 72 k-points, further k-points of its own for the field's response): 71 s on 4 vCPUs (Intel Xeon 6975P-C).", "r²SCAN single point with Berry-phase polarisation, 7 runs (12 atoms, 150 k-points): 20 to 27 s each on 4 vCPUs (Intel Xeon), summing to 2.8 min.", "Together these used 16 vCPU-minutes."]}}